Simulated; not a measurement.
{"formula": "Y2Pt2O7", "space_group": "Fd-3m", "property": "band gap", "method": {"name": "HSE06, without phonons or spin–orbit coupling, but for the values that name the coupling", "program": "dft", "known_error": "We have no test on such crystals, and in our tests on nine compounds of Pd, Pt or Ir without moments, none an oxide, fluoride or chloride, HSE06 missed the measured gap by 0.3 eV on average, either way."}, "notes": ["If this gap lies between the filled and the empty d levels of Pt, excitations within that shell can absorb light far below it.", "HSE06's band edges were sought on its k-mesh, at points where the ground state's bands lie at or near their edges, and where its own levels pointed to a narrower gap. So a place that symmetry doesn't fix is usually taken from those bands, and is only rough.", "The change that spin–orbit coupling makes to the gap is from HSE06 made self-consistent with it.", "Coordinates of k are in the reciprocal axes of the conventional cell."], "structure": {"origin_choice": 2, "cell": {"a": 10.185}, "sites": [["Y", "16c", 0, 0, 0], ["Pt", "16d", 0.5, 0.5, 0.5], ["O", "8a", 0.125, 0.125, 0.125], ["O", "48f", 0.4102, 0.125, 0.125]], "relaxed_in": "r²SCAN", "starting_structure": "a calculated one from the Materials Project"}, "values": {"band_gap_eV": 3.15, "gap_type": "indirect", "valence_top_at": "X", "conduction_bottom_at": "Γ", "least_direct_gap_eV": 3.61, "least_direct_gap_at": "near k = (0.33, 0, 0)", "band_gap_with_spin_orbit_eV": 3.08, "least_direct_gap_with_spin_orbit_eV": 3.31}, "ground_state": {"method": "r²SCAN", "program": "dft", "energy_above_hull_meV_per_atom": 0, "band_gap_eV": 1.82, "band_gap_with_spin_orbit_eV": 1.76, "magnetic_order": "none"}, "run_times": {"this_property": ["HSE06 single point with band energies, 2 runs (22 atoms, bands at 1 k-point): 20 s (16 k-points) and 32 s (4×4×4 k-mesh) on 16 vCPUs (AMD EPYC).", "HSE06+SOC single point with band energies (22 atoms, 16 k-points, bands at 1 k-point): 93 s on 32 vCPUs (AMD EPYC).", "Together these used 63 vCPU-minutes."]}}